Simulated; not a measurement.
{"fragment": "HCl", "formula": "HCl", "face": "tetragonal MoSi₂(110)", "about": "Part of a network of reactions for the thermal atomic layer deposition of MoSi2 on itself. The slab was cut from the crystal at rev-vdW-DF2's lattice (a = 3.215, c = 7.867 Å), and is 6.8 Å thick, with its lowest 50% of atoms held and Mo and Si outermost. In rev-vdW-DF2 its surface energy is 8% above that of the lowest face that was tried, (112), at chemical potentials midway between those of the film's equilibria with its two neighbouring solids. In rev-vdW-DF2's tests of this slab with Cl, CO and an adatom, a finer k-mesh than the energies' moved an energy of adsorption by up to 0.005 eV (0.2%), a wider cell (where the site was the same) by 0.007 eV (0.3%), and more held layers by 0.04 eV (2.1%), where the percentages are of those energies' mean size. The film is taken to be this form of the crystal, though it may grow in another, or be amorphous.", "method": "Plane-wave PAW DFT. rev-vdW-DF2 made the structures and vibrations, from starts that learned potentials proposed, and r²SCAN+rVV10, optB88-vdW and RPBE are single points on those structures. optB88-vdW is close kin to rev-vdW-DF2, so their agreement shows little, and RPBE has no dispersion, so it binds large fragments too weakly. A star marks what is adsorbed. Each fragment is alone in its cell on a clean face, where a film that grows is crowded and rough. Energies are electronic, with no zero-point energy unless they say so. The slab is Mo28Si56, with its lowest 42 atoms held, in a cell of 1.25 nm² by 25 Å, with a dipole correction. Its k-mesh is 2×2 shifted for structures and 3×3 for energies, which are extrapolated from a Gaussian smearing of 0.2 eV. Each energy had a search for lower electronic states. rev-vdW-DF2's also tested for a magnet, and the other methods have spin only where it found one. Free molecules and solids were relaxed in rev-vdW-DF2 too, in cells and meshes of their own, and each method has one cutoff for them and the slab. Atoms count as bonded within 1.22 times the sum of their covalent radii plus 0.1 Å, and hollows of different stacking aren't told apart. Wavenumbers are with the slab held still, so by the reduced mass the stretch of a bond to one of its atoms is too low, by up to about half where that atom is much the lighter.", "search": "The learned potential PET-MAD relaxed 32 starts, which were made by docking it at random sites. It then tried 16 changes to the lowest. Another learned potential relaxed 48 more starts. DFT relaxed 5 of the proposed structures.", "known_errors": ["Against 9 binding energies of H, O and small molecules on Ru, Rh and Ir, derived from measurements, the mean absolute error was 0.33 eV (29% of the mean size) in rev-vdW-DF2, 0.49 (43%) in r²SCAN+rVV10, 0.33 (29%) in optB88-vdW and 0.29 (25%) in RPBE. In rev-vdW-DF2, all of them were too strong. RPBE's error is mostly that of NH₃ and two alkanes, which it binds too weakly or not at all. In rev-vdW-DF2, 7 differences between them of over 0.2 eV (0.61 on average) were 25% off, and 100% had the right sign. So rev-vdW-DF2 missed our pass mark (0.2 eV and 25%, with differences under 50% off and 85% right in sign). Trends between faces are barely tested. No measured case had a halogen, a precursor or a large ligand, or was on Mo or a compound.", "A random 75 early fragments were searched again, about three times as hard and from another seed. In rev-vdW-DF2 that found a state over 0.1 eV lower (3% of a mean formation energy) in 6 of them, by at most 0.8 eV. The larger ones among them had had about 50 to 65 starts on PET-MAD, where later ones have 112."], "first_starts_that_became_something_else_on_PET-MAD": {"Cl* + H*": 11}, "adsorption_energy_eV": {"reaction": "HCl(g) → HCl*", "rev-vdW-DF2": -0.51, "r²SCAN+rVV10": -0.55, "optB88-vdW": -0.51, "RPBE": -0.04, "range": "0.51 eV, 127% of their mean size (0.04 eV without RPBE)", "signs": "agree"}, "desorption": {"about": "Whole, by detailed balance with an ideal gas, assuming that every collision sticks with no barrier, on 15 sites a nm². It may react sooner. The adsorbate's atoms vibrate harmonically on a rigid slab, with imaginary modes and those under 50 cm⁻¹ raised to that, which understates the entropy of what is loosely bound.", "°C": [200, 300, 400], "rev-vdW-DF2_zero_point_change_on_adsorbing_eV": 0.04, "free_energy_of_adsorption_at_10_Pa_eV": {"rev-vdW-DF2": [0.51, 0.71, 0.91], "r²SCAN+rVV10": [0.47, 0.67, 0.88], "optB88-vdW": [0.51, 0.71, 0.91]}, "log10_rate_constant_per_s": {"rev-vdW-DF2": [9.6, 10.4, 10.9], "r²SCAN+rVV10": [9.1, 10.0, 10.6], "optB88-vdW": [9.5, 10.3, 10.9], "range": [0.5, 0.4, 0.3]}, "unbound_at_this_structure_or_too_weakly_bound_for_a_rate_in": ["RPBE"]}, "in_rev-vdW-DF2": {"bonded": "Cl to 1 Mo", "bonds_to_the_slab_Å": {"Cl1–Mo(s)": [2.67]}, "own_bonds_Å": {"Cl1–H2": 1.31}, "bader_charge_e": -0.01, "bader_charges_e": {"Cl1": -0.29, "H2": 0.28}, "work_function_eV": {"clean": 4.45, "with_it": 4.16}, "d_band_centre_of_the_bonded_atoms_when_clean_eV": -0.11, "largest_move_of_a_slab_atom_Å": 0.03, "wavenumbers_cm-1": "62 63 143 195 406 2626", "structure_Å": "Cl1 0.00 0.00 2.59; H2 -0.30 -1.25 2.85; Mo(s) -0.01 -0.01 -0.07"}, "doubts": ["Some of these results are doubtful; see the notes after them."], "notes_on_the_results": {"doubts": ["In DFT 2 of its 5 starts didn't stay whole, and the lowest of those became Cl* + H*, so this minimum may be a high and short-lived one, whose energy is no guide to how strongly the face binds it."]}, "run_times": ["a search for a fragment's poses with the learned potential PET-MAD (86 atoms): 149 s on 16 vCPUs (AMD EPYC).", "relaxations with a learned potential, and not DFT (86 atoms): 8 s on one shared H100.", "rev-vdW-DF2 relaxation of a slab, 6 runs (84 to 86 atoms): 23 to 255 s each on 16 vCPUs (AMD EPYC, Intel Xeon).", "rev-vdW-DF2 single point on a slab, with a search for lower electronic states, 3 runs (84 to 86 atoms): 23 to 313 s each on 16 vCPUs (AMD EPYC).", "r²SCAN+rVV10 single point on a slab, with a search for lower electronic states, 2 runs (84 to 86 atoms): 89 to 118 s each on 16 vCPUs (AMD EPYC).", "optB88-vdW single point on a slab, with a search for lower electronic states, 2 runs (84 to 86 atoms): 34 to 64 s each on 16 vCPUs (AMD EPYC).", "RPBE single point on a slab, with a search for lower electronic states, 2 runs (84 to 86 atoms): 33 to 37 s each on 16 vCPUs (AMD EPYC).", "rev-vdW-DF2 force constants of an adsorbate by finite differences in the DFT code (86 atoms): 542 s on 16 vCPUs (Intel Xeon)."]}